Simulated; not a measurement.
{"formula": "PrAlO3", "space_group": "R-3c", "property": "relaxed structure and ground state", "method": {"name": "B3LYP", "program": "our DFT code", "in_general": "The crystal is relaxed with density functional theory in our DFT code, a plane-wave PAW code, using B3LYP, a hybrid functional that was fitted to molecules, with a fifth of exact exchange, with spin. DFT starts from a learned potential's guess (PET-MAD or PET-OMat) where that lies near the starting structure, and from the starting structure too where the guess goes far. A few collinear magnetic orders are tried wherever a moment survives, and the relaxation keeps the starting symmetry unless such an order lowers it. All this is at 0 K, for perfectly ordered crystals, without zero-point energy, spin–orbit coupling, a Hubbard U or long-range dispersion forces. Here r²SCAN relaxes each crystal first and searches its magnetic orders. B3LYP then relaxes it again on a coarser k-mesh, and its energy is corrected to the usual mesh by the change that r²SCAN shows between the two. In HSE06, where we tested it, that leaves an error of about 2 meV per atom in an insulator, and up to 20 in a metal. Where both functionals give a crystal no moments and a gap of over 0.15 eV, and r²SCAN shows that the coarser mesh displaces its structure, that is corrected in the same way.", "caveats": ["Holding 4f in the core can leave false steps in formation energy against La and Lu, which keep it in the valence. We haven't measured them in B3LYP. A frozen 4f shell overstates the lanthanides' contraction. In our r²SCAN tests against measured cells, insulators' volumes were typically 2% too large with Pr or Nd and 1 to 2% too small with Dy to Tm, against 0.5% too large with Y, La or Lu.", "Our PAW files hold the 4f electrons of Pr in the core, as those of a trivalent ion, so its 4f moments and levels are left out unless a method treats that shell by name."]}, "notes": ["Pr is calculated as trivalent, with its 4f electrons held in the core, so their moment and levels are left out. Its PAW file is pslibrary's, regenerated by Quantum ESPRESSO 7.5's atomic code with an added f projector that was set by agreement with VASP.", "Holding 4f in the core can leave false steps in formation energy against La and Lu, which keep it in the valence. We haven't measured them in B3LYP. A frozen 4f shell overstates the lanthanides' contraction. In our r²SCAN tests against measured cells, insulators' volumes were typically 2% too large with Pr or Nd and 1 to 2% too small with Dy to Tm, against 0.5% too large with Y, La or Lu."], "values": {"volume_Å3_per_atom": 10.99, "density_g_per_cm3": 6.52, "formation_energy_eV_per_atom": -3.541, "band_gap_eV": 5.99, "least_direct_gap_eV": 6.04, "magnetic_order_without_4f_moments": "none"}, "structure": {"cell": {"a": 5.396, "c": 13.082}, "sites": [["Pr", "6a", 0, 0, 0.25], ["Al", "6b", 0, 0, 0], ["O", "18e", 0.4544, 0, 0.25]], "relaxed_in": "B3LYP", "starting_structure": "a calculated one from the Materials Project", "before_relaxation": {"space_group": "R-3c", "cell": {"a": 5.348, "c": 12.972}, "sites": [["Pr", "6a", 0, 0, 0.25], ["Al", "6b", 0, 0, 0], ["O", "18e", 0.4575, 0, 0.25]]}}, "notes_on_the_results": {"notes": ["Relaxed PrAlO₃: space group R-3c, 10 atoms in the primitive cell, 10.99 Å³ per atom, 6.52 g/cm³", "Neighbours: Pr has 12 O (3 at 2.45, 6 at 2.69 and 3 at 2.94 Å) [PrO₁₂ cuboctahedron]. Al has 6 O at 1.92 Å [AlO₆ octahedron]. O has 2 Al at 1.92 Å (165° apart) and 4 Pr (1 at 2.45, 2 at 2.69 and 1 at 2.94 Å). The shortest Pr–Al distance is 3.27 Å, Pr–Pr 3.80 Å and Al–Al 3.80 Å.", "Formation energy: −3.541 eV per atom, from double hcp Pr (space group P6_3/mmc), fcc Al (space group Fm-3m) and O₂ molecules.", "Magnetism: no moments. Pr's 4f moment is left out, since its 4f electrons are held in the core.", "r²SCAN had relaxed the crystal to 10.75 Å³ per atom.", "Band gap (B3LYP): 5.99 eV, indirect, from the zone-boundary point k = (0, 0.5, 1) to Γ. The least direct gap is 6.04 eV, at Γ. On this structure r²SCAN's gap is 4.58 eV, and its least direct gap is 4.63 eV. Here k is in the reciprocal axes of the conventional cell."]}, "run_times": {"this_calculation": ["Our DFT code, r²SCAN single point, 4 runs (10 atoms): from 3 s (3×3×3 k-mesh) to 8 s (108 k-points, spin-polarised) on 4 vCPUs (AMD EPYC), summing to 22 s.", "Our DFT code, r²SCAN relaxation (10 atoms, 108 k-points, 6 steps): 9 s on 4 vCPUs (AMD EPYC).", "Our DFT code, B3LYP relaxation (10 atoms, 3×3×3 k-mesh, 6 steps): 22 s on 16 vCPUs (AMD EPYC).", "Our DFT code, r²SCAN single point with band energies, 2 runs (10 atoms, 108 k-points): 4 s (bands at 66 k-points) and 6 s (bands at 16 k-points) on 4 vCPUs (AMD EPYC).", "Our DFT code, B3LYP single point with band energies (10 atoms, 4×4×4 k-mesh, bands at 1 k-point): 8 s on 16 vCPUs (AMD EPYC).", "Together these used 11 vCPU-minutes."]}}